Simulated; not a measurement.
{"formula": "Zn2GeSe4", "space_group": "I-42m", "property": "lattice thermal conductivity", "of": {"temperature_K": 300}, "method": {"name": "the phonons' Boltzmann equation with three-phonon, four-phonon and isotope scattering, and wave-like tunnelling between branches, on forces from r²SCAN", "program": "The DFT code, phono3py 4.13 and FourPhonon 1.3, with our own scripts for the force constants", "known_error": "In our test of r²SCAN near 300 K on 44 crystals that are bonded in three dimensions, it lay typically 13% above single crystals' measured values and 50% above polycrystals', and one in ten was off by a factor of 2."}, "notes": ["The crystal is taken as perfectly ordered, and any mixing of its elements on one kind of site, as in a solid solution, would usually lower the conductivity, and greatly if their masses differ widely.", "The conductivity is a mean over directions, for the perfect lattice as it is at 0 K, whether or not that survives to this temperature.", "The force constants were fitted to the forces in 148 randomly displaced supercells, with Born charges found by perturbation theory with r²SCAN.", "The strongest bonds set the cubic forces' share, which says little of a loosely held atom.", "The carriers' medians are weighted by the heat that each mode carries, and that of the free path needn't be the product of the other two. These medians follow whichever modes still carry the heat, so more scattering can raise them.", "Branches are counted from the lowest at each wavevector.", "The phonons' mesh has 1,694 wavevectors, and a listed mode's share of the heat is that of all its equivalent wavevectors together. The modes nearest Γ also stand for the longer waves that the mesh misses, so their shares, and those of the lowest frequencies, depend on the mesh.", "Tunnelling between branches is in the conductivity, and is left out of the shares of the heat and of the medians.", "The grains' walls are taken to scatter every phonon. The values by axis within one grain include tunnelling.", "Wavevectors q are in the reciprocal axes of the conventional cell.", "The remaining notes are on the crystal's structure and ground state.", "The gap in r²SCAN is typically 20 to 30% too narrow, by our tests."], "structure": {"cell": {"a": 5.699, "c": 10.571}, "sites": [["Zn", "4d", 0, 0.5, 0.25], ["Ge", "2a", 0, 0, 0], ["Se", "8i", 0.2484, 0.2484, 0.3833]], "relaxed_in": "r²SCAN", "starting_structure": "a calculated one from the Materials Project"}, "values": {"conductivity_W_per_m_K": 6.8, "conductivity_by_axis_W_per_m_K": {"a": 5.6, "b": 5.6, "c": 9.2}, "isotopically_pure_conductivity_W_per_m_K": 7.1, "conductivity_in_100_nm_grains_W_per_m_K": 3.5, "conductivity_by_axis_within_one_100_nm_grain_W_per_m_K": {"a": 2.8, "b": 2.8, "c": 4.8}, "frequency_below_which_heat_is_carried_in_100_nm_grains_cm-1": {"50%": 47, "90%": 87}, "percent_of_heat_by_the_lowest_three_branches_in_100_nm_grains": 81, "lattice_thermal_diffusivity_mm2_per_s": 4.3, "isochoric_heat_capacity_MJ_per_m3_K": 1.6, "heat_carriers": {"median_free_path_nm": 87, "median_speed_km_per_s": 2.1, "median_lifetime_ps": 40, "percent_of_heat_capacity_that_carries_half_the_heat": 1.3}, "frequency_below_which_heat_is_carried_cm-1": {"50%": 39, "90%": 70}, "percent_of_heat_by_frequency_cm-1": {"0 to 20": 20, "20 to 30": 15, "30 to 40": 16, "40 to 50": 21, "50 to 60": 13, "60 to 70": 4, "70 to 80": 3, "80 to 90": 3, "over 90": 4}, "percent_of_heat_by_branch": {"1": 39, "2": 27, "3": 24, "4": 1, "5": 2, "6": 2, "7 to 21": 6}, "modes_that_carry_the_most_heat": [{"branch": 3, "at": "q = (1/11, 0, 1/7)", "equivalent_wavevectors": 8, "frequency_cm-1": 28, "speed_km_per_s": 3.9, "lifetime_ps": 77, "percent_of_heat": 3.1}, {"branch": 1, "at": "q = (1/11, 0, 0)", "equivalent_wavevectors": 4, "frequency_cm-1": 11, "speed_km_per_s": 2.1, "lifetime_ps": 400, "percent_of_heat": 3.0}, {"branch": 3, "at": "q = (0, 0, 1/7)", "equivalent_wavevectors": 2, "frequency_cm-1": 16, "speed_km_per_s": 3.6, "lifetime_ps": 320, "percent_of_heat": 2.6}, {"branch": 3, "at": "q = (1/11, 0, 0)", "equivalent_wavevectors": 4, "frequency_cm-1": 18, "speed_km_per_s": 3.4, "lifetime_ps": 130, "percent_of_heat": 2.5}, {"branch": 1, "at": "q = (1/11, 0, 1/7)", "equivalent_wavevectors": 8, "frequency_cm-1": 11, "speed_km_per_s": 1.7, "lifetime_ps": 310, "percent_of_heat": 2.4}, {"branch": 1, "at": "q = (1/11, 1/11, 1/7)", "equivalent_wavevectors": 8, "frequency_cm-1": 16, "speed_km_per_s": 2.1, "lifetime_ps": 160, "percent_of_heat": 1.8}, {"branch": 2, "at": "q = (1/11, 0, 0)", "equivalent_wavevectors": 4, "frequency_cm-1": 14, "speed_km_per_s": 2.5, "lifetime_ps": 160, "percent_of_heat": 1.7}, {"branch": 3, "at": "q = (1/11, 1/11, 1/7)", "equivalent_wavevectors": 8, "frequency_cm-1": 35, "speed_km_per_s": 3.8, "lifetime_ps": 42, "percent_of_heat": 1.5}], "heat_capacity_weighted_anharmonic_linewidth_percent_of_frequency": 0.95, "cubic_forces_at_classical_thermal_displacements_percent_of_harmonic": 19, "four_phonon_percent_of_heat_carrying_phonons_scattering": 9, "tunnelling_percent_of_conductivity": 1}, "ground_state": {"method": "r²SCAN", "program": "dft", "energy_above_hull_meV_per_atom": 10, "magnetic_order": "none"}, "notes_on_the_results": {"notes": ["The conductivity would be 11% higher without four-phonon scattering, and 1% lower in the relaxation-time approximation.", "Our own correction for the longest sound waves, which phono3py's mesh samples poorly, gives 10% of the conductivity.", "By the fitted force constants, the lowest optical mode at Γ is 75 cm⁻¹, with 66% of its kinetic energy on Se and 31% on Zn; and the lowest mode of the waves that double the cell, at q = (1/2, 0, 1/2), is 45 cm⁻¹, with 56% of its kinetic energy on Se, 27% on Zn and 17% on Ge. A mode can be low because its atoms are heavy, so these shares needn't show which atom is held most loosely.", "A separate calculation of its harmonic spectrum, by frozen waves, found no imaginary mode at its own wavevectors."]}, "run_times": {"this_property": ["Drawing of randomly displaced supercells: 1 s on 4 vCPUs (AMD EPYC).", "r²SCAN single point, 138 runs: from 16 s (21 atoms, 12 k-points) to 57 s (35 atoms, 9 k-points) on 4 vCPUs (AMD EPYC), summing to 65 min.", "r²SCAN single point, 14 runs: from 11 s (21 atoms, 32 k-points) to 15 s (35 atoms, 12 k-points) on 16 vCPUs (AMD EPYC), summing to 3.0 min.", "r²SCAN DFPT permittivity and Born charges with their ground state (7 atoms, 5×5×5 k-mesh, further k-points of its own for the field's response): 44 s on 4 vCPUs (AMD EPYC 9R45).", "phono3py and FourPhonon, phonon Boltzmann transport with three-phonon scattering and randomly sampled four-phonon processes, after a fit of force constants to given forces (7 atoms, 1,694 three-phonon q-points): 18 min on 16 vCPUs (AMD EPYC).", "Together these used 9.9 vCPU-hours."]}}